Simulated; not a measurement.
{"formula": "NiRuP4", "space_group": "P2/m", "property": "electric field gradients and quadrupole couplings", "method": {"name": "r²SCAN", "program": "our DFT code", "known_error": "In our tests on 74 crystals, none a known magnet or with a U, 83 quadrupole couplings lay typically 10% from the measured ones, but small ones can be far off, and in four salts with nearly degenerate d orbitals Fe's Mössbauer splittings were mostly 1.6 to 3 times too large."}, "notes": ["The gradients are for atoms at rest. Vzz is the tensor's principal value of largest size. A coupling is the size of eQVzz/h, for the isotope's tabulated quadrupole moment Q (Stone, IAEA, INDC(NDS)-0833, 2021). A site's number counts its element's sites in the structure's order.", "The gradient at Ni is less sure than the known error says. In our repeats of gradients over 0.3 × 10²¹ V/m² that passed our other checks, our DFT code's and VASP's sizes differed by over a quarter at 17 of 48 sites of Ni and 12 of 44 of Ir, against 4% of all others.", "The gradients are those of the magnetic state, whose order, uneven filling of the orbitals or slight distortion can give a site a gradient or an asymmetry that the structure's symmetry forbids. Where it makes a site's atoms differ, the largest is given. An NQR line leaves out the hyperfine field of that order, which would split it."], "caution": "Some of these results are doubtful; see the notes after them.", "structure": {"cell": {"a": 4.844, "b": 3.1, "c": 5.71, "beta": 90.04}, "sites": [["Ni", "1a", 0, 0, 0], ["Ru", "1h", 0.5, 0.5, 0.5], ["P", "2m", 0.1663, 0, 0.6303], ["P", "2n", 0.3187, 0.5, 0.1198]], "relaxed_in": "r²SCAN", "starting_structure": "a guess, made by putting other elements into a structure that a learned potential had relaxed, and scaling its cell"}, "values": {"sites": {"Ni": {"Vzz_1e21_V_per_m2": 2.48, "asymmetry": 0.0, "Vzz_axis": "at 87° to its shortest bond (to P)", "isotope": "61Ni", "quadrupole_coupling_size_MHz": 9.7, "highest_NQR_line_MHz": 4.85}, "Ru": {"Vzz_1e21_V_per_m2": 17.2, "asymmetry": 0.71, "isotope": "101Ru", "quadrupole_coupling_size_MHz": 191, "highest_NQR_line_MHz": 53.1}, "P1": {"Vzz_1e21_V_per_m2": -4.52, "asymmetry": 0.22}, "P2": {"Vzz_1e21_V_per_m2": -6.34, "asymmetry": 0.13}}}, "ground_state": {"method": "r²SCAN", "program": "our DFT code", "energy_above_hull_meV_per_atom": 65, "magnetic_order": "ferromagnetic"}, "notes_on_the_results": {"notes": ["By Löwdin's projections, Ni's d orbitals hold 8.73 electrons, and dxy + dx²−y² − (dxz + dyz)/2 − dz² is +0.10, with z along the axis of Vzz. These counts move charge from anions to cations, so they compare only between sites with like neighbours, and to about 0.03 electron. A positive imbalance makes Vzz more positive, but uneven p orbitals, which aren't counted, often outweigh it.", "At Ru, P1 and P2, a coarser mesh of k-points may change the gradient by up to a quarter, or by 0.04 × 10²¹ V/m² where it is small.", "The remaining notes are on the crystal's structure and ground state.", "DFT often gives a metal weak moments that the real one lacks, so this one's may not be real."]}, "run_times": {"this_property": ["Our DFT code, r²SCAN single point with electric field gradients, 2 runs (6 atoms, spin-polarised): 47 s (2,160 k-points) and 89 s (4,560 k-points) on 16 vCPUs (AMD EPYC).", "Our DFT code, r²SCAN single point (6 atoms, 924 k-points, spin-polarised): 59 s on 16 vCPUs (Intel Xeon).", "Together these used 52 vCPU-minutes."]}}